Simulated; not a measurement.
{"formula": "Tm10S19", "space_group": "P4_2/n", "property": "orbital make-up of the electronic states", "method": {"name": "r²SCAN, with Löwdin's projections of the states", "program": "our DFT code", "known_error": "In our tests on 61 crystals, our DFT code and VASP agreed within 0.05 eV on a centre and 1 point on a share nine times in ten, but another choice of orbitals often changes a share by 10 to 60% of itself, and typically moves a centre by 0.1 eV, or by 0.3 for an early metal's d and 0.7 for a metal's p."}, "notes": ["Our DFT code projects the states on free atoms' orbitals, made orthogonal by Löwdin's method, and our own script averages over energy, so counts and shares are approximate.", "A shell's centre is the mean energy of the middle 80% of its filled states, over all its element's atoms, and its marks are the means around their 10% and 90% points. Its count includes its share of the bonds, so a formally empty shell has one too.", "Energies are from the valence-band top, and states are counted down to −17 eV. A shell may have gaps between its marks, so its centre is a mean and needn't be a level. Weight in a distant band can pull a mark far out, and the centre too.", "The shares of the highest filled and the lowest empty state are means over any states that are degenerate with them. Those within 0.3 eV can differ, since a flatter band nearby can outweigh that state.", "The rest of the states lies in shells that aren't named, such as most elements' outer s, or in no orbital, as between the atoms. Most metals' empty p shells aren't projected on, so their neighbours' counts and shares take in part of that weight.", "The d shell of Tm is wide enough to take in part of the neighbours' states, so its weight in the filled states can be too high.", "The remaining notes are on the crystal's structure and ground state.", "Tm is calculated as trivalent, with its 4f electrons held in the core, so their moment and levels are left out. Its PAW file is pslibrary's, regenerated with an added f projector that was set by agreement with VASP.", "Tm's empty 4f level may really lie below the conduction band, and narrow the gap."], "structure": {"origin_choice": 2, "cell": {"a": 8.528, "c": 15.543}, "sites": [["Tm", "4e", 0.75, 0.25, 0.1157], ["Tm", "8g", 0.0412, 0.1516, 0.3786], ["Tm", "8g", 0.0539, 0.1453, 0.8957], ["S", "2a", 0.25, 0.25, 0.25], ["S", "4e", 0.75, 0.25, 0.4357], ["S", "8g", 0.0289, 0.6918, 0.2502], ["S", "8g", 0.0482, 0.1516, 0.0715], ["S", "8g", 0.0539, 0.1492, 0.5617], ["S", "8g", 0.0701, 0.6162, 0.7502]], "relaxed_in": "r²SCAN", "starting_structure": "a calculated one from the Materials Project"}, "values": {"filled_shells": {"Tm 5d": {"electrons_per_atom": 1.9, "centre_eV": null, "lower_mark_eV": null, "upper_mark_eV": -1.7}, "S 3p": {"electrons_per_atom": 4.6, "centre_eV": -3.22, "lower_mark_eV": -5.8, "upper_mark_eV": -1.3}}, "shares_within_0.3_eV_of_the_valence_band_top_percent": {"S 3p": 88, "Tm 5d": 7, "the rest": 5}, "shares_within_0.3_eV_of_the_conduction_band_bottom_percent": {"Tm 5d": 83, "S 3p": 7, "the rest": 9}, "shares_of_the_highest_filled_state_percent": {"S 3p": 89, "Tm 5d": 7, "the rest": 5}, "shares_of_the_lowest_empty_state_percent": {"Tm 5d": 85, "S 3p": 5, "the rest": 9}}, "ground_state": {"method": "r²SCAN", "program": "our DFT code", "energy_above_hull_meV_per_atom": 27, "magnetic_order_without_4f_moments": "none"}, "notes_on_the_results": {"notes": ["Part of Tm 5d lies far down, among the s bands, which pull its lower mark down to −12.7 eV, and can pull its centre too, which comes out at −4.62 eV, so neither is given as a value.", "The remaining notes are on the crystal's structure and ground state.", "At its size, the gap in r²SCAN is typically 20 to 40% too narrow, by our tests, and can be under half the real one."]}, "run_times": {"this_property": ["Our DFT code, r²SCAN single point with density of states (58 atoms, 48 k-points, 196-point k-mesh for the density of states): 5.0 min on 16 vCPUs (Intel Xeon)."]}}